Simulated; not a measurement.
{"formula": "Ag3OsBr6Cl2", "space_group": "C2/m", "property": "Bader charges", "method": {"name": "r²SCAN+rVV10, with Bader's analysis of the density", "program": "our DFT code", "known_error": "In our tests on over 100 crystals, our DFT code's and VASP's mean charges of an element differed by 0.01 e in the median, and by about 0.3 e at most, in perchlorates, where our DFT code's match a calculation with all the electrons."}, "notes": ["A Bader charge is not an oxidation state: in a salt it's usually smaller, and in an alloy it also counts how the atoms share the space.", "Our own script averages the atoms' charges, and gives any maximum of the density on a bond between two like atoms of a non-metal or metalloid to those atoms.", "Electrons between the atoms, as in an electride, count as an atom's unless the density has a maximum there.", "The values leave out spin–orbit coupling.", "The remaining notes are on the crystal's structure and ground state.", "Without a U, r²SCAN+rVV10 can turn an insulating oxide or halide with moments into a metal.", "The magnetic orders were compared without spin–orbit coupling, which is strong on Os, and can change which is lowest.", "r²SCAN+rVV10 can give a metal moments that are too large, or that the real one lacks, and can choose the wrong order."], "values": {"mean_charges_e": {"Ag": 0.62, "Os": 1.17, "Br": -0.33, "Cl": -0.53}, "mean_basin_volumes_Å3": {"Ag": 19.8, "Os": 15.1, "Br": 30.8, "Cl": 27.2}}, "structure": {"cell": {"a": 14.309, "b": 7.347, "c": 6.186, "beta": 103.92}, "sites": [["Ag", "2a", 0, 0, 0], ["Ag", "4f", 0.25, 0.25, 0.5], ["Os", "2d", 0, 0.5, 0.5], ["Br", "4i", 0.3879, 0, 0.7482], ["Br", "8j", 0.0958, 0.2599, 0.734], ["Cl", "4i", 0.1662, 0, 0.2444]], "relaxed_in": "r²SCAN+rVV10", "starting_structure": "a calculated one from the Alexandria database"}, "ground_state": {"method": "r²SCAN+rVV10", "program": "our DFT code", "energy_above_hull_meV_per_atom": 32, "magnetic_order": "antiferromagnetic"}, "notes_on_the_results": {"notes": ["The remaining notes are on the crystal's structure and ground state.", "Spin–orbit coupling takes the ground state's density of states at the Fermi level from 0.13 to 0.29 per eV per atom."]}, "run_times": {"this_property": ["Our DFT code, r²SCAN+rVV10 single point with Bader charges (24 atoms, 168 k-points, spin-polarised): 5.3 min on 16 vCPUs (Intel Xeon)."]}}